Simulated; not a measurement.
{"formula": "CaMg3In7", "space_group": "Cmcm", "property": "plasma frequency and Fermi velocity", "method": {"name": "r²SCAN", "program": "The DFT code and BoltzTraP2 26.3.1", "known_error": "In our tests on 28 metals, its plasma frequencies missed the measured ones by 13% in the median and were mostly too high, most of all in the magnets Fe and FeSn, at 1.7 and 2.6 times the measured."}, "notes": ["BoltzTraP2 interpolated the bands from 3694 irreducible k-points. The sums over the Fermi surface are at 300 K, without spin–orbit coupling. The plasma frequency is Drude's, unscreened. All electrons are taken to have one mean free path λ, which isn't calculated. Correlations that make electrons heavier are left out."], "values": {"plasma_frequency_eV": 4.77, "rms_fermi_velocity_1e5_m_per_s": 7.7, "resistivity_times_mean_free_path_1e-16_ohm_m2": 18.3, "lowest_plasma_frequency_eV": 3.83, "highest_plasma_frequency_eV": 5.86, "resistivity_times_mean_free_path_along_best_axis_1e-16_ohm_m2": 13.1, "resistivity_times_mean_free_path_along_worst_axis_1e-16_ohm_m2": 24.1}, "structure": {"cell": {"a": 3.355, "b": 24.052, "c": 13.603}, "sites": [["Ca", "4c", 0, 0.0925, 0.25], ["Mg", "4c", 0, 0.2394, 0.25], ["Mg", "8f", 0, 0.0761, 0.5024], ["In", "4c", 0, 0.3772, 0.25], ["In", "8f", 0, 0.1985, 0.591], ["In", "8f", 0, 0.3281, 0.5968], ["In", "8f", 0, 0.4932, 0.1373]], "relaxed_in": "r²SCAN", "starting_structure": "a calculated one from the Alexandria database"}, "ground_state": {"method": "r²SCAN", "program": "dft", "energy_above_hull_meV_per_atom": 84, "magnetic_order": "none"}, "notes_on_the_results": {"notes": ["The plasma frequency is 5.86 eV along a, 4.38 along b and 3.83 along c, with a root mean square of 4.77. On their own k-mesh, these sums have 0.37 states per eV and atom at the Fermi level.", "The resistivity times λ is 13.1 × 10⁻¹⁶ Ω m² along a, 21.7 along b and 24.1 along c, with a harmonic mean of 18.3."]}, "run_times": {"this_property": ["r²SCAN single point with band energies, 14 runs (22 atoms, 135 k-points): from 48 s (bands at 48 k-points) to 5.2 min (bands at 1,231 k-points) on 16 vCPUs (Intel Xeon), summing to 32 min.", "BoltzTraP2, band interpolation and Boltzmann transport, 5 runs (22 atoms, 15 bands): from 7 s (48 irreducible k-points) to 17 s (1,344 irreducible k-points) on 4 vCPUs (AMD EPYC), summing to 62 s.", "BoltzTraP2, band interpolation and Boltzmann transport (22 atoms, 15 bands, 3,694 irreducible k-points): 46 s on 32 vCPUs (AMD EPYC).", "Together these used 8.9 vCPU-hours."]}}